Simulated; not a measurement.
{"formula": "Hf2CAs", "space_group": "P6_3/mmc", "property": "optical response and colour of a metal", "method": {"name": "r²SCAN", "program": "dft", "known_error": "In our tests on 21 metals, its reflectance near 633 nm missed the measured one by 4 percentage points in the median, but by 19 to 28 in copper, TiN and AuAl₂, and in an earlier test by 38 in VN."}, "notes": ["The spectrum is that of independent particles, without local fields or spin–orbit coupling. The free electrons' damping isn't calculated, but taken as 0.1 eV. The transitions between bands are smeared by 0.1 eV, and their lifetimes, which would smooth peaks and dips, are left out.", "A reflectance is a flat surface's at normal incidence, and the colour is that of its mirror reflection in daylight. They and ε are means over polarisations. The film is free-standing and has that mean ε, and the sunlight is AM1.5G. The sphere is far smaller than the wavelength, and a value for a range is a mean over photon energy. The dip is the lowest clear local minimum from 390 to 750 nm, and its place is only rough.", "The lowest plasmon is taken as the first energy at which ε₁ rises through zero with an ε₂ under 2, or under 5 if that zero is sharp. The strongest peak of energy loss can lie far higher. Over 8 eV ε₁ often grazes zero, so the plasmon can be many eV wide, and another zero could have counted. Its energy hasn't been tested against measurement."], "values": {"unscreened_plasma_energy_of_free_electrons_eV": 4.51, "least_unscreened_plasma_energy_over_polarisations_eV": 2.58, "polarisation_of_plasmon_and_onset": "across c", "lowest_plasmon_eV": 20.17, "interband_onset_eV": null, "reflectance_percent": {"450 nm": 39, "550 nm": 40, "633 nm": 43, "650 nm": 43}, "permittivity_at_633_nm": {"ε1": 8.2, "ε2": 14}, "dip_in_reflectance": {"wavelength_nm": 480, "reflectance_percent": 38}, "interband_ε2": {"0.5 eV": 17, "0.75 eV": 7.4, "1 eV": 7.0, "1.25 eV": 7.8, "1.5 eV": 8.3, "2 eV": 14, "3 eV": 13, "5 eV": 9.5}, "colour_CIELAB": {"L*": 69, "a*": 2, "b*": 2, "C*": 3}, "sunlight_absorbed_by_an_opaque_piece_percent": 52, "daylight_through_a_10_nm_film_percent": 33, "width_of_hyperbolic_range_eV": 0.52, "absorption_of_a_small_sphere_in_water_um2_per_um3": {"400 to 700 nm": 12, "700 to 1350 nm": 8.6}, "mean_interband_ε2_from_800_to_2500_nm": 8.4}, "structure": {"cell": {"a": 3.449, "c": 12.3}, "sites": [["Hf", "4f", "1/3", "2/3", 0.6002], ["C", "2a", 0, 0, 0], ["As", "2c", "1/3", "2/3", 0.25]], "relaxed_in": "r²SCAN", "starting_structure": "a calculated one, made by putting other elements into a structure from the Materials Project or the Crystallography Open Database and relaxing it with the learned potential PET-OMat"}, "ground_state": {"method": "r²SCAN", "program": "dft", "energy_above_hull_meV_per_atom": 20, "magnetic_order": "none"}, "notes_on_the_results": {"notes": ["The free electrons' plasma energy is 4.51 eV (5.2 across c and 2.6 along c). The plasmon is given for light polarised across c, where the crystal conducts best. That polarisation's ε₁ first rises through zero at 1.45 eV, but with an ε₂ of 7.3 that is too damped to count as a plasmon. The lowest zero that is sharp, or has little loss, is the plasmon at 20.17 eV.", "Up to 8 eV, the mean ε₂ of the transitions between bands has a local peak of 16 at 3.6 eV. For light polarised across c, the ε₂ of the transitions between bands is already over 1 at 0.3 eV, the lowest energy that is looked at, so no onset is given. A clear window, in which it stays under 1 just above the plasmon, is looked for only where the plasmon lies under 5 eV.", "At 633 nm, depending on the polarisation, it reflects 39% across c and 49% along c, a contrast of 9 points by the unrounded values.", "Between 0.5 and 5 eV, a small sphere of it in water absorbs with its most prominent peak at 1.37 eV, where its cross-section for each volume is 14 μm² per μm³ and ε is −2.5 + 7.3i for the polarisation that absorbs most. By 5 eV that cross-section has risen further, to 44. The sphere's plasmon needs ε₁ near −3.5 and a small ε₂.", "From 0.62 eV to 1.14 eV the crystal is hyperbolic: ε₁ is negative for one polarisation and positive for another, and in both larger in size than ε₂. The loss matters least at 0.69 eV, where ε is −50 + 20i across c and 9.2 + 3.5i along c. Its lower end is set by the positive ε₁, and just beyond it ε is 4.0 + 4.2i along c. Its upper end is set by the negative ε₁, and just beyond it ε is −9.3 + 9.6i across c."]}, "run_times": {"this_property": ["r²SCAN single point with independent-particle optics (8 atoms, 676 k-points, 131 bands, k·p interpolation between the k-points): 1.8 min on 4 vCPUs (AMD EPYC)."]}}